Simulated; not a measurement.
{"formula": "Sr2ZnBiAs", "space_group": "Cmc2_1", "property": "refractive index and optical absorption", "method": {"name": "r²SCAN+rVV10 by independent particles, moved to HSE06's gap, without excitons, local fields, phonons or spin–orbit coupling", "program": "dft", "known_error": "In our tests on 54 crystals with direct gaps over 1.2 eV, it missed the refractive index measured below the gap by 3% on average, while Abbe numbers were about a quarter too high, and absorption near the edge was often only half the measured."}, "notes": ["If p, d or f levels of Bi form a band edge, spin–orbit coupling mixes them, which can shrink the spread between polarisations.", "The onsets share the error of HSE06's gap. In our tests on 56 compounds of Tl, Pb or Bi, HSE06 without spin–orbit coupling missed the measured gap by 0.5 eV on average, and was usually too wide.", "The remaining notes are on the crystal's structure and ground state.", "The ground state's two gaps alone don't show whether spin–orbit coupling has inverted the bands.", "Without spin–orbit coupling, the gap in r²SCAN+rVV10 of a compound of Pb, Bi or Po can be far wider than the real one, as it is in PbTe and Bi₂Te₃.", "With spin–orbit coupling a gap in r²SCAN+rVV10 is usually too narrow, unless the bands are inverted, so it needn't be nearer the real one than the gap without."], "caution": "Some of these results are doubtful; see the notes after them.", "structure": {"cell": {"a": 4.458, "b": 18.652, "c": 7.344}, "sites": [["Sr", "4a", 0, 0.0098, 0], ["Sr", "4a", 0, 0.1928, 0.246], ["Zn", "4a", 0, 0.3733, 0.07], ["Bi", "4a", 0, 0.166, 0.7514], ["As", "4a", 0, 0.4284, 0.7709]], "relaxed_in": "r²SCAN+rVV10", "starting_structure": "a calculated one from the Open Quantum Materials Database"}, "values": {"refractive_index_at_long_wavelengths": 3.17, "electronic_permittivity": 10.1, "refractive_index_at_589_nm": 3.95, "refractive_index_at_589_nm_by_polarisation": {"along a": 4.11, "along b": 3.83, "along c": 3.96}, "birefringence_at_long_wavelengths": 0.391, "birefringence_at_589_nm": 0.278, "abbe_number": null, "onset_of_direct_absorption_at_1_per_μm_eV": 1.46, "onset_above_band_gap_eV": 0.88, "onset_of_direct_absorption_at_10_per_μm_eV": 1.92, "direct_absorption_at_589_nm_per_μm": 16, "efficiency_of_an_ideal_solar_cell_0.5_μm_thick_by_direct_absorption_percent": 10.5}, "ground_state": {"method": "r²SCAN+rVV10", "program": "dft", "energy_above_hull_meV_per_atom": 3, "magnetic_order": "none"}, "notes_on_the_results": {"notes": ["Every transition is moved up by 0.19 eV, which makes the least direct gap 0.86 eV, as in HSE06. The band gap in HSE06 is 0.58 eV, and without phonons nothing is absorbed between the two.", "The transition across r²SCAN+rVV10's least direct gap, at Γ, is allowed: its Kane energy 2|p|²/m is 1.47 eV, as a mean over polarisations (4.4 along a, 0.00 along b and 0.00 along c).", "Direct absorption that is under 1 per μm, but can still matter in a thick piece, begins at the least direct gap of 0.86 eV.", "Some polarisation reaches 1 per μm at 0.94 eV, and at 1.65 eV all of them do, a spread of 0.70 eV. By axis, it is first reached at 0.94 eV along a, 1.65 eV along b and 1.42 eV along c. In between, the strongest absorption falls back to 1.1 per μm, at 1.36 eV.", "Up to 8 eV, the mean ε₂, smoothed, has a peak of 15 at 2.9 eV.", "Light of 589 nm lies above the direct gap, so the index there is the real part of a complex one, which we haven't tested and which can change fast with the wavelength. The mean index rises by 0.0437 from 656 to 486 nm, for an Abbe number of 67.4, which doesn't count, since the crystal absorbs at or near those wavelengths.", "Sunlight (AM1.5G) offers 63.2 mA/cm² above the band gap of 0.58 eV, of which a film 500 nm thick on a mirror, with no reflection at its front, absorbs 37.9 by direct transitions. With only the radiative loss of a perfect absorber with that gap, a film's efficiency would be 10.5%.", "Spin–orbit coupling, which is left out, narrows the least direct gap by 0.24 eV, and may move the onsets by as much. A solar cell's efficiency could be far from this one.", "Spin–orbit coupling may invert these bands, which would make this spectrum's edge false.", "The remaining notes are on the crystal's structure and ground state.", "The crystal's relaxation moved far from the starting structure."]}, "run_times": {"this_property": ["HSE06 single point with band energies (10 atoms, 48 k-points, bands at 2 k-points): 44 s on 16 vCPUs (AMD EPYC).", "r²SCAN+rVV10 single point with independent-particle optics, 2 runs (10 atoms, 135 k-points): 79 s (1 k-point for the optics, 37 empty bands) and 18 min (74 empty bands) on 4 vCPUs (AMD EPYC).", "Together these used 87 vCPU-minutes."]}}